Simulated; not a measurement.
{"fragment": "CH3C(CH2)CH3", "formula": "C4H8", "covered_by": "Si*, 20 in the cell, or 14.8 a nm²", "face": "Mo₃Si(110)", "about": "Part of a network of reactions for the thermal atomic layer deposition of Mo3Si on itself. The slab was cut from the crystal at rev-vdW-DF2's lattice (a = 4.891 Å), and is 6.7 Å thick, with its lowest 44% of atoms held and Si outermost. In rev-vdW-DF2 it had the lowest surface energy of 15 endings of 5 low-index faces that aren't polar, each in its smallest cell, at chemical potentials midway between those of the film's equilibria with its two neighbouring solids. In rev-vdW-DF2's tests of this slab with Cl, CO and an adatom, a finer k-mesh than the energies' moved an energy of adsorption by up to 0.008 eV (0.5%), a wider cell (where the site was the same) by 0.005 eV (0.3%), and more held layers by 0.05 eV (3.1%), where the percentages are of those energies' mean size.", "method": "Plane-wave PAW DFT in our DFT code. rev-vdW-DF2 made the structures and vibrations, from starts that learned potentials proposed, and r²SCAN+rVV10, optB88-vdW and RPBE are single points on those structures. optB88-vdW is close kin to rev-vdW-DF2, so their agreement shows little. RPBE has no dispersion, so it binds large fragments too weakly, to the slab and to each other. A star marks what is adsorbed. Energies are electronic, with no zero-point energy unless they say so. PET-MAD ran with D3 dispersion. The slab is Mo48Si24, with its lowest 32 atoms held, in a cell of 1.35 nm² by 25 Å, with a dipole correction. Its k-mesh is 2×2 shifted for structures and 3×3 shifted for energies, which are extrapolated from a Gaussian smearing of 0.2 eV. Each energy had a search for lower electronic states. rev-vdW-DF2's also tested for a magnet, and the other methods have spin only where it found one. In a bond or a structure the slab's atoms are marked (s) and the layer's (l), and z is from the slab's highest atom under the layer alone. Atoms count as bonded within 1.22 times the sum of their covalent radii plus 0.1 Å, and hollows of different stacking aren't told apart. Wavenumbers are with the slab held still, so by the reduced mass the stretch of a bond to one of its atoms is too low, by up to about half where that atom is much the lighter. The layer is held still too, so the stretch of a heavy atom's bond to one of its light atoms can be several times too low. The layer serves as the surface. Its atoms stay near their places in the lowest arrangement found in which all touch the slab, and none of the slab's moves by over about 1.8 Å. Each energy is taken against that layer alone. Whatever the equation names is added to the whole layer. Whether such a layer would form, or last at a process's temperature, isn't tested here.", "the_layer_alone_in_rev-vdW-DF2": {"copies_by_their_bonds": {"Si to 3 Mo and 2 Si": 8, "Si to 2 Mo and 1 Si": 4, "Si to 1 Mo and 1 Si": 4, "Si to 2 Mo and 2 Si": 2, "Si to 1 Mo": 2}, "contacts_of_bonding_length_between_copies": {"Si–Si": 27}}, "known_errors": ["Against 9 binding energies of H, O and small molecules on Ru, Rh and Ir, derived from measurements, the mean absolute error was 0.33 eV (29% of the mean size) in rev-vdW-DF2, 0.49 (43%) in r²SCAN+rVV10, 0.33 (29%) in optB88-vdW and 0.29 (25%) in RPBE. In rev-vdW-DF2, all of them were too strong. RPBE's error is mostly that of NH₃ and two alkanes, which it binds too weakly or not at all. In rev-vdW-DF2, 7 differences between them of over 0.2 eV (0.61 on average) were 25% off, and 100% had the right sign. So rev-vdW-DF2 missed our pass mark (0.2 eV and 25%, with differences under 50% off and 85% right in sign). Trends between faces are barely tested. No measured case had a halogen, a precursor or a large ligand, or was on Mo or a compound.", "That check is of clean faces. Among spectators only two values were checked, water's binding among O on Ru and CO's barrier to burning among O on Rh (with 0.44 of a layer, against the measured 0.5), and the mean absolute error was 0.18 eV (20% of the mean size) in rev-vdW-DF2, 0.33 (37%) in r²SCAN+rVV10, 0.18 (21%) in optB88-vdW and 0.27 (30%) in RPBE. These are too few for a pass.", "A lower arrangement may exist. A fragment that is no step's reactant has seldom had such a start.", "Of 161 random states and tops on covered faces, a search twice as long from another seed found one lower by over 0.1 eV for 29 (18%), by 1.12 eV at most, and only a higher one for 25. It found one for 1 of the 2 that had none.", "In 14 random cases with no spin in the narrower cells, VASP's r²SCAN+rVV10 gave the saddles' heights over their two ends within 0.008 eV of this program's on average (1.0% of their mean size), and 0.04 eV at worst."], "search": "The learned potential PET-MAD relaxed 112 starts, and then 64 changes to the lowest. Another learned potential relaxed the lowest again, with more starts. DFT relaxed 5 of the proposed structures.", "reaction": "CH3C(CH2)CH3(g) → CH3C(CH2)CH3*", "its_energy_eV": {"covered": {"rev-vdW-DF2": -1.56, "r²SCAN+rVV10": -1.65, "optB88-vdW": -1.85, "RPBE": -0.5, "range": "1.35 eV, 97% of their mean size (0.29 eV without RPBE)", "signs": "agree"}, "clean": {"rev-vdW-DF2": -0.59, "r²SCAN+rVV10": -0.65, "optB88-vdW": -0.66, "RPBE": 0.22}}, "rise_from_the_clean_face_eV": {"rev-vdW-DF2": -0.97, "r²SCAN+rVV10": -0.99, "optB88-vdW": -1.2, "RPBE": -0.71, "range": "0.49 eV, 51% of their mean size (0.23 eV without RPBE)", "signs": "agree"}, "in_rev-vdW-DF2": {"bonded": "C to 1 Si (×2)", "bonded_on_the_clean_face": "no bond to the slab", "bonds_to_the_slab_Å": {"C1–Si(l)": [1.92], "C4–Si(l)": [1.97]}, "own_bonds_Å": {"C1–C4": 1.55, "C4–C5": 1.53, "C4–C9": 1.54}, "bader_charge_e": -1.15, "bader_charges_e": {"C1": -0.66, "C4": -0.53, "C5": 0.01, "C9": 0.01}, "work_function_eV": {"the_layer_alone": 4.7, "with_it": 4.28}, "structure_Å": "C1 0.00 0.00 3.82; H2 1.08 0.25 3.81; H3 -0.19 -0.58 4.74; C4 -0.85 1.30 3.86; C5 -2.31 0.96 4.22; H6 -2.95 1.86 4.21; H7 -2.34 0.53 5.23; H8 -2.75 0.23 3.52; C9 -0.28 2.25 4.93; H10 -0.87 3.18 4.99; H11 0.76 2.52 4.73; H12 -0.32 1.76 5.92; Si(l) -0.32 -1.09 2.28; Si(l) -0.78 2.27 2.15"}, "notes": ["CH3C(CH2)CH3* is bound differently on the clean face (no bond to the slab), so the two faces' values are of unlike states."], "doubts": ["Some of these results are doubtful; see the notes after them."], "notes_on_the_results": {"doubts": ["CH3C(CH2)CH3* moves distant atoms of the slab or the layer by up to 0.58 Å, so its energy may include a change of the face itself.", "In rev-vdW-DF2 1 of 5 starts of CH3C(CH2)CH3* didn't stay as they were. The lowest of those moved an atom of the surface by 1.7 Å, 0.72 eV above the given state."]}, "run_times": ["a search for a fragment's layers with the learned potential PET-MAD (104 atoms): 2,033 s on 16 vCPUs (AMD EPYC).", "anneals by molecular dynamics, and relaxations with a learned potential, and not DFT (92 atoms): 119 s on one shared H100.", "relaxations with a learned potential, and not DFT, 2 runs (92 to 104 atoms): 2 to 25 s each on one shared H100.", "rev-vdW-DF2 relaxation of a slab in our DFT code, 10 runs (92 to 104 atoms): 88 to 529 s each on 16 vCPUs (AMD EPYC, Intel Xeon).", "rev-vdW-DF2 single point on a slab in our DFT code, with a search for lower electronic states, 4 runs (92 to 104 atoms): 17 to 721 s each on 16 vCPUs (AMD EPYC, Intel Xeon).", "a search for a fragment's poses with the learned potential PET-MAD (104 atoms): 1,211 s on 16 vCPUs (Intel Xeon).", "r²SCAN+rVV10 single point on a slab in our DFT code, with a search for lower electronic states, 2 runs (92 to 104 atoms): 207 to 210 s each on 16 vCPUs (AMD EPYC, Intel Xeon).", "optB88-vdW single point on a slab in our DFT code, with a search for lower electronic states, 2 runs (92 to 104 atoms): 67 to 88 s each on 16 vCPUs (AMD EPYC, Intel Xeon).", "RPBE single point on a slab in our DFT code, with a search for lower electronic states, 2 runs (92 to 104 atoms): 49 to 129 s each on 16 vCPUs (AMD EPYC, Intel Xeon).", "rev-vdW-DF2 force constants of an adsorbate by finite differences in our DFT code, 2 runs (104 atoms): 983 to 1,766 s each on 16 vCPUs (Intel Xeon)."]}